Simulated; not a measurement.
{"formula": "Ca3PdPt", "space_group": "P2_1/c", "property": "plasma frequency and Fermi velocity", "method": {"name": "r²SCAN", "program": "The DFT code and BoltzTraP2 26.3.1", "known_error": "In our tests on 28 metals, its plasma frequencies missed the measured ones by 13% in the median and were mostly too high, most of all in the magnets Fe and FeSn, at 1.7 and 2.6 times the measured."}, "notes": ["BoltzTraP2 interpolated the bands from 2240 irreducible k-points. The sums over the Fermi surface are at 300 K, without spin–orbit coupling. The plasma frequency is Drude's, unscreened. All electrons are taken to have one mean free path λ, which isn't calculated. Correlations that make electrons heavier are left out."], "values": {"plasma_frequency_eV": 2.13, "rms_fermi_velocity_1e5_m_per_s": 3.44, "resistivity_times_mean_free_path_1e-16_ohm_m2": 40.5, "lowest_plasma_frequency_eV": 1.98, "highest_plasma_frequency_eV": 2.21, "resistivity_times_mean_free_path_along_best_axis_1e-16_ohm_m2": 37.7, "resistivity_times_mean_free_path_along_worst_axis_1e-16_ohm_m2": 46.4}, "structure": {"cell": {"a": 8.938, "b": 7.473, "c": 8.222, "beta": 107.02}, "sites": [["Ca", "4e", 0.0548, -0.0004, 0.2126], ["Ca", "4e", 0.2864, 0.155, 0.6093], ["Ca", "4e", 0.3511, 0.6914, 0.4899], ["Pd", "4e", 0.4152, 0.0353, 0.3246], ["Pt", "4e", 0.0602, 0.6736, 0.0265]], "relaxed_in": "r²SCAN", "starting_structure": "a calculated one from the Alexandria database"}, "ground_state": {"method": "r²SCAN", "program": "dft", "energy_above_hull_meV_per_atom": 35, "magnetic_order": "none"}, "notes_on_the_results": {"notes": ["The plasma frequency is 2.21 eV at 6° from the normal to the ab plane, 2.20 along b and 1.98 at 6° from a, with a root mean square of 2.13. On their own k-mesh, these sums have 0.39 states per eV and atom at the Fermi level.", "The resistivity times λ is 37.7 × 10⁻¹⁶ Ω m² at 5° from the normal to the ab plane, 38.6 along b and 46.4 at 5° from a, with a harmonic mean of 40.5."]}, "run_times": {"this_property": ["r²SCAN single point with band energies, 12 runs (20 atoms, 90 k-points): from 29 s (bands at 124 k-points) to 2.7 min (bands at 423 k-points) on 16 vCPUs, summing to 15 min.", "BoltzTraP2, band interpolation and Boltzmann transport, 5 runs (20 atoms, 8 bands): from 3 s (53 irreducible k-points) to 33 s (2,240 irreducible k-points) on 4 vCPUs (AMD EPYC), summing to 48 s.", "Together these used 4.1 vCPU-hours."]}}